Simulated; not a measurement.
{"formula": "Sr4Ta2O9", "space_group": "P6_3/m", "property": "point defect", "of": {"defect": "W on Ta's site"}, "method": {"name": "HSE06 supercell at one k-point, with the atoms held where r²SCAN left them after a search in PBEsol, and corrected for its size, with a higher spin's energy counted from its closed shell's by a second code", "program": "VASP 6.6.1, with our DFT code for the band gap and the permittivities, our DFT code for the energy of a higher spin against its closed shell, and pydefect 0.10.1 for the correction", "known_error": "Twenty donors' levels were 0.13 eV from measured ones on average, but the eight deeper than 0.1 eV were 0.3 off and the worst 1.2. None of those checks against measurement had a state whose energy was counted from its closed shell's by a second code, as one is here."}, "notes": ["Charges from +1 to −3 were calculated, in a supercell of 90 atoms whose images lie 10.2 Å apart. There, at one mean-value k-point, away from Γ, VASP relaxed 19 defect structures with PBEsol, and then, with r²SCAN, the best at each charge that the defect held. A relaxation stops, often at its first step in the second functional, once it is predicted to gain under 4 meV more in the first or 8 meV in the second, and that gain is counted. One that runs out of steps may have up to 50 meV left. The size correction (after Kumagai and Oba) uses a static permittivity of 15 to 24 by axis.", "Spin–orbit coupling is left out, though it is strong in the 5d shell of W, so any level or spin that involves that shell is less sure.", "The remaining notes are on the crystal's structure and ground state.", "In a wide-gap oxide of Ti, V, Nb, Ta, Mo or W, the gap in r²SCAN is typically 0 to 15% below the measured edge of absorption, by our tests."], "caution": "Some of these results are doubtful; see the notes after them.", "values": {"host_band_gap_eV": 5.89, "stable_charges": [1, 0, -1, -2, -3], "transition_levels": [{"charges": "+1/0", "above_valence_band_eV": 4.14, "below_conduction_band_eV": 1.75}, {"charges": "0/-1", "above_valence_band_eV": 4.75, "below_conduction_band_eV": 1.14}, {"charges": "-1/-2", "above_valence_band_eV": 5.31, "below_conduction_band_eV": 0.58}, {"charges": "-2/-3", "above_valence_band_eV": 5.66, "below_conduction_band_eV": 0.23}]}, "structure": {"cell": {"a": 5.885, "c": 15.69}, "sites": [["Sr", "2a", 0, 0, 0.25], ["Sr", "2b", 0, 0, 0], ["Sr", "4f", "1/3", "2/3", 0.1375], ["Ta", "4f", "1/3", "2/3", 0.6548], ["O", "6h", 0.4495, 0.04, 0.25], ["O", "12i", 0.0823, 0.3506, 0.6029]], "relaxed_in": "r²SCAN", "starting_structure": "a calculated one from the Alexandria database"}, "ground_state": {"method": "r²SCAN", "program": "our DFT code", "energy_above_hull_meV_per_atom": 7, "magnetic_order": "none"}, "notes_on_the_results": {"notes": ["VASP then ran HSE06 on five of the defect's structures and on the perfect cell, with the atoms held. Those are the states that were stable in r²SCAN or might become so, with any other spin that lay lowest in PBEsol but that neither of the two could hold, and the hybrid hasn't tested any other charge. The valence-band top is the perfect cell's highest level, moved by r²SCAN's step from its k-point to the true top, and the gap of 5.9 eV is HSE06's by our DFT code. These values leave out spin–orbit coupling, which narrows the ground state's gap by 0.03 eV.", "As the Fermi level rises through the gap, the defect's charge goes from +1 to 0, then −1, then −2, then −3. (+1/0) lies 4.14 eV above the valence-band top and 1.75 eV below the conduction-band bottom. (0/−1) lies 4.75 eV above the valence-band top and 1.14 eV below the conduction-band bottom. (−1/−2) lies 5.31 eV above the valence-band top and 0.58 eV below the conduction-band bottom. (−2/−3) lies 5.66 eV above the valence-band top and 0.23 eV below the conduction-band bottom.", "At a charge of +1, it has 6 O at 1.82 to 2.10 Å, where Ta had 6 O at 1.89 to 2.15 Å. At a charge of 0, with one unpaired electron and 71% of the atoms' spin on one W, it has 6 O at 1.87 to 2.13 Å, where Ta had 6 O at 1.89 to 2.15 Å. At a charge of −1, it has 6 O at 1.90 to 2.14 Å, where Ta had 6 O at 1.89 to 2.15 Å. At a charge of −2, with one unpaired electron and 77% of the atoms' spin on two Ta, it has 6 O at 1.91 to 2.14 Å, where Ta had 6 O at 1.89 to 2.15 Å. At a charge of −3, with two unpaired electrons and 67% of the atoms' spin on one W and two Ta, it has 6 O at 1.96 to 2.19 Å, where Ta had 6 O at 1.89 to 2.15 Å, and lies 0.3 Å off the site.", "Where a closed shell's last filled and first empty orbitals lay close in energy and were at least partly localised, our DFT code relaxed it in r²SCAN both without spin and as a triplet. For the charge of −3, where they lay 0.12 eV apart, the triplet was then relaxed in VASP too, and there it lies 0.19 eV lower than the closed shell, and so takes its place. Our DFT code then ran HSE06 on both spins, each held at its own structure in r²SCAN. The higher spin's energy is VASP's for the closed shell plus our DFT code's difference, and its atoms' spins are our DFT code's, by Hirshfeld's partition. In HSE06 the triplet at −3 is 0.28 eV lower than the closed shell, and takes its place. No state with opposed spins and no net moment was sought.", "Where W has a partly filled d or f shell, its levels are less sure, since its structures and spins come from semilocal functionals, and a hybrid too can misplace such a shell. That near the conduction-band bottom, and at so high a charge, (−2/−3) may not lie in the gap at all, given the error of the correction for the cell's size.", "Each charge's spin was chosen at a k-point that splits degenerate levels, and in PBEsol unless another came close there or a triplet was run as above, so a higher one may be the true one. Only the nearest neighbours are listed, so longer bonds may be left out.", "In the study in r²SCAN, the last electron at a charge of −2 and −3 is bound hardly more deeply, if at all, than one that traps itself in the perfect crystal, which gains 0.85 eV with its self-interaction avoided. So it may belong or pass to the host, and those charges may not be stable. In such a compound of Ta, HSE06's gap may be too wide as well as too narrow, and the levels' depths err with it.", "The remaining notes are on the crystal's structure and ground state.", "The crystal lies 7 meV per atom above another structure of this formula, one from Alexandria in space group P2_1/c."]}, "run_times": {"this_property": ["Our DFT code, HSE06 single point with band energies (30 atoms, 32 k-points, bands at 2 k-points): 2.7 min on 16 vCPUs (AMD EPYC).", "Our DFT code, r²SCAN single point with band energies (30 atoms, 50 k-points, bands at 4 k-points): 17 s on 4 vCPUs (AMD EPYC).", "Our DFT code, r²SCAN DFPT Γ-point phonons, permittivity and Born charges with their ground state (30 atoms, 32 k-points, further k-points of its own for the field's response): 62 s on 16 vCPUs (AMD EPYC).", "pydefect, finite-size charge corrections, 27 runs: 2 to 5 s each on 4 vCPUs (AMD EPYC), summing to 74 s.", "Our DFT code, r²SCAN relaxation of a supercell's atoms, to compare its spins, 2 runs (90 atoms, 1 k-point): 2.9 min (3 steps) and 20 min (spin-polarised, 7 steps) on 4 vCPUs (Intel Xeon).", "Our DFT code, HSE06 single point of a supercell, to compare its spins, 2 runs (90 atoms, 1 k-point): 13 min and 25 min (spin-polarised) on 4 vCPUs (Intel Xeon).", "Its runs, timed or not, include those on the perfect crystal, and the semilocal search for the defect's structures."]}}